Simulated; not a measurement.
{"formula": "Ba3Rh4Sn4", "space_group": "I-43m", "property": "Bader charges", "method": {"name": "r²SCAN, with Bader's analysis of the density", "program": "our DFT code", "known_error": "In our tests on over 100 crystals, our DFT code's and VASP's mean charges of an element differed by 0.01 e in the median, and by about 0.3 e at most, in perchlorates, where our DFT code's match a calculation with all the electrons."}, "notes": ["A Bader charge is not an oxidation state: in a salt it's usually smaller, and in an alloy it also counts how the atoms share the space.", "Our own script averages the atoms' charges, and gives any maximum of the density on a bond between two like atoms of a non-metal or metalloid to those atoms.", "Electrons between the atoms, as in an electride, count as an atom's unless the density has a maximum there.", "The values leave out spin–orbit coupling."], "structure": {"cell": {"a": 8.261}, "sites": [["Ba", "6b", 0, 0.5, 0.5], ["Rh", "8c", 0.1239, 0.1239, 0.1239], ["Sn", "8c", 0.3094, 0.3094, 0.3094]], "relaxed_in": "r²SCAN", "starting_structure": "a calculated one, made by putting other elements into a structure from the Materials Project or the Crystallography Open Database and relaxing it with the learned potential PET-OMat"}, "values": {"mean_charges_e": {"Ba": 1.21, "Rh": -0.8, "Sn": -0.1}, "mean_basin_volumes_Å3": {"Ba": 27.2, "Rh": 22.4, "Sn": 27.7}}, "ground_state": {"method": "r²SCAN", "program": "our DFT code", "energy_above_hull_meV_per_atom": 3, "magnetic_order": "none"}, "run_times": {"this_property": ["Our DFT code, r²SCAN single point with Bader charges (11 atoms, 7×7×7 k-mesh): 24 s on 4 vCPUs (AMD EPYC)."]}}